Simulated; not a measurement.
{"formula": "SrLaAuSe3", "space_group": "Cmcm", "property": "lattice thermal conductivity", "of": {"temperature_K": 300}, "method": {"name": "harmonic phonons by finite displacements in r²SCAN+rVV10", "program": "Our DFT code for the forces and phonopy 4.13 for the interpolation, with our own scripts for the force constants and sums", "known_error": "In our tests of r²SCAN, 11 of 136 crystals with a measured structure had an imaginary mode, and in 7 crystals whose lowest mode was at 20i to 73i cm⁻¹, VASP's lay within 9 cm⁻¹ of it."}, "notes": ["Wavevectors q are in the reciprocal axes of the conventional cell. After ≡ comes the shortest equivalent one.", "The values leave out spin–orbit coupling.", "The remaining notes are on the crystal's structure and ground state.", "The gap in r²SCAN+rVV10 is typically 20 to 30% too narrow, by our tests."], "caution": "Some of these results are doubtful; see the notes after them.", "structure": {"cell": {"a": 4.232, "b": 13.794, "c": 11.022}, "sites": [["Sr", "4c", 0, 0.2445, 0.25], ["La", "4a", 0, 0, 0], ["Au", "4c", 0, 0.5301, 0.25], ["Se", "4c", 0, 0.9097, 0.25], ["Se", "8f", 0, 0.3521, 0.5657]], "relaxed_in": "r²SCAN+rVV10", "starting_structure": "a calculated one from the Alexandria database"}, "values": {"conductivity_W_per_m_K": null}, "ground_state": {"method": "r²SCAN+rVV10", "program": "our DFT code", "energy_above_hull_meV_per_atom": 69, "magnetic_order": "none"}, "notes_on_the_results": {"notes": ["No conductivity was calculated, since the Boltzmann equation needs every phonon to be real.", "There are imaginary modes at 1 of the 6 wavevectors that were calculated. The lowest calculated mode is 16i cm⁻¹ at the zone-boundary point q = (1, 0, 0) ≡ (0, 1, 0). It has 36% of its kinetic energy on Se, 32% on Sr and 23% on La, and moves the atoms mostly along c. Sr moves furthest. So the crystal would probably distort at 0 K, unless zero-point motion prevents it. Heat can make such a structure stable, which harmonic phonons can't show."]}, "run_times": {"this_property": ["Our DFT code, r²SCAN+rVV10 single point (12 atoms, 96 k-points): 27 s on 4 vCPUs (AMD EPYC).", "Our DFT code, r²SCAN+rVV10 single point, 55 runs: from 15 s (12 atoms, 96 k-points) to 54 s (24 atoms, 48 k-points) on 16 vCPUs (AMD EPYC), summing to 33 min.", "Our DFT code, r²SCAN DFPT permittivity and Born charges with their ground state (12 atoms, 81 k-points, further k-points of its own for the field's response): 43 s on 16 vCPUs (AMD EPYC).", "phonopy, phonon spectrum and thermal properties from given force constants (12 atoms): 3 s on 4 vCPUs (AMD EPYC).", "phonopy, phonon density of states from given force constants (12 atoms): 2 s on 4 vCPUs (AMD EPYC).", "Together these used 9.0 vCPU-hours."]}}